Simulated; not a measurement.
{"material": "amorphous Ti₈₅La₁₀Zr₅ oxide", "nominal_atomic_percent": {"La": 3.39, "O": 66.1, "Ti": 28.81, "Zr": 1.69}, "how_its_cells_were_made": "The learned potential PET-MAD-S 1.6 cooled 6 melts of about 100 atoms (starting temperature 2900 to 3100 K) at 64 to 69 K/ps, with its pressure corrected to DFT's, to 45% of their starting temperature, and then to 300 K in a few ps. VASP, in r²SCAN+rVV10 without spin, then relaxed each glass's atoms and volume at 0 K. Springs kept the hot anions from pairing. So fast a quench leaves more disorder than a real glass has, and the composition may really crystallise or unmix.", "cell": "Number 2 of 6. One cell's values scatter about the glass's.", "atoms_in_the_cell": {"La": 4, "O": 68, "Ti": 29, "Zr": 2}, "structure": {"method": "A learned potential's quench, last relaxed in r²SCAN+rVV10 by our DFT code.", "cubic_cell_side_angstrom": 10.627, "positions_angstrom": {"La": [[3.6, 0.65, 1.16], [0.28, 8.19, 1.97], [9.1, 1.98, 4.1], [5.23, 7.92, 5.41]], "O": [[9.88, 1.64, 6.5], [6.89, 6.22, 4.53], [9.05, 5.95, 10.27], [4.75, 2.83, 6.27], [4.88, 4.66, 1.43], [8.84, 3.55, 8.06], [8.0, 0.01, 4.82], [7.56, 0.49, 2.12], [6.99, 1.83, 9.1], [6.37, 7.66, 1.32], [6.2, 5.73, 9.79], [5.11, 3.65, 8.9], [10.33, 9.58, 3.9], [7.07, 1.96, 6.62], [5.19, 7.26, 7.73], [5.12, 9.46, 0.1], [2.57, 6.6, 8.75], [7.62, 3.68, 0.05], [5.22, 10.32, 5.1], [1.39, 0.37, 5.07], [7.62, 7.96, 6.14], [9.9, 8.79, 6.17], [7.39, 10.56, 10.39], [10.39, 5.35, 2.28], [2.46, 5.96, 1.98], [1.13, 7.29, 10.6], [1.6, 2.05, 0.33], [10.02, 8.57, 9.04], [6.47, 2.05, 3.98], [1.13, 10.26, 7.58], [1.64, 2.07, 8.29], [5.27, 9.97, 2.4], [9.39, 1.35, 9.96], [8.99, 7.48, 3.34], [6.95, 8.78, 3.66], [0.76, 4.72, 8.04], [3.34, 1.14, 3.57], [8.9, 6.31, 7.62], [2.03, 5.34, 5.31], [1.3, 7.57, 6.85], [4.63, 7.0, 3.17], [3.42, 9.14, 8.41], [2.96, 8.99, 5.22], [3.53, 0.7, 6.94], [8.54, 8.59, 0.73], [6.52, 4.98, 6.84], [4.93, 4.52, 4.45], [10.46, 3.95, 10.33], [4.03, 7.21, 0.14], [7.76, 5.61, 1.74], [10.36, 10.33, 0.86], [4.04, 1.23, 9.48], [3.7, 5.09, 7.02], [1.04, 7.4, 4.11], [8.57, 10.33, 8.06], [9.82, 5.77, 5.24], [2.8, 9.06, 1.92], [1.95, 10.08, 10.09], [5.77, 2.15, 0.79], [2.82, 3.73, 3.43], [0.58, 1.46, 2.69], [5.78, 10.17, 7.89], [9.1, 2.65, 1.66], [2.15, 2.61, 5.69], [8.03, 3.95, 5.1], [7.26, 8.1, 9.1], [0.27, 3.53, 4.22], [2.75, 4.39, 10.15]], "Ti": [[2.57, 6.17, 0.12], [6.82, 9.58, 1.18], [8.75, 8.94, 4.62], [1.43, 3.37, 9.61], [8.38, 1.7, 7.87], [0.99, 8.8, 5.23], [5.19, 8.85, 8.86], [8.11, 5.73, 5.91], [7.49, 6.95, 10.49], [4.31, 8.21, 1.67], [7.54, 1.78, 0.46], [3.43, 3.97, 5.48], [0.48, 5.35, 4.1], [6.3, 3.33, 5.25], [9.2, 4.61, 1.13], [3.95, 5.22, 2.8], [3.38, 0.13, 5.19], [9.62, 4.96, 8.68], [5.32, 5.42, 8.07], [2.65, 0.36, 8.7], [7.31, 6.97, 2.94], [1.79, 2.26, 3.85], [9.16, 9.98, 10.03], [0.96, 1.24, 6.7], [5.81, 3.92, 10.6], [6.42, 0.13, 3.78], [1.93, 5.89, 7.18], [8.66, 8.51, 7.61], [10.57, 1.53, 0.92]], "Zr": [[1.5, 8.39, 8.85], [5.31, 1.62, 7.88]]}}, "density": {"method": "The volume that VASP's r²SCAN+rVV10 gave after the learned potential's quench.", "known_error": "It was 4% from the measured density (root mean square) in 45 oxide glasses and dense films.", "g_per_cm3": 4.45}, "thermal_conductivity": {"method": "Calculated by the harmonic theory of Allen and Feldman, in r²SCAN+rVV10 without spin, by our plane-wave PAW DFT code. That relaxed the cell's atoms again at its volume, to 0.003 eV/Å, and found its force constants by perturbation theory, at 500 eV and Γ. They were interpolated to 4×4×4 wavevectors, with the long-ranged forces of the Born charges. A mode's diffusivity sums its couplings to the others by the heat flux, and we gave that sum's delta function a Gaussian's standard deviation of 1.2 meV, which is four spacings of the lower half of the modes. The modes have Bose–Einstein statistics, and the structure is frozen at every temperature. Anharmonicity, the long free paths of sound waves, any electrons' heat and a film's interfaces are left out.", "known_error": "It usually reads low, and it failed its check on films. For about 55 bulk oxide glasses at room temperature, it gave a median 0.8 of the measured value, and 0.65 to 1.1 for eight in ten. About a quarter of those were measured as diffusivities, which we multiplied by our own heat capacities. For 19 oxide and nitride films the median was 0.8 too, but that range was 0.5 to 1.6, and it predicted the changes between one laboratory's films no better than assuming none. In–Zn and In–Ga–Zn oxides read 0.45 to 0.75, and no oxide of Hf or Zr could be checked. Other temperatures are nearly unchecked, and the cold values can be much lower still, as Si₃N₄'s was at 100 K.", "at_300_k_w_per_m_k": 1.09, "along_x_y_and_z_at_300_k_w_per_m_k": [1.04, 1.15, 1.09], "by_temperature_w_per_m_k": {"100 K": 0.483, "150 K": 0.716, "200 K": 0.886, "250 K": 1.01, "300 K": 1.09, "400 K": 1.2, "500 K": 1.26, "600 K": 1.3}}, "dielectric_response": {"method": "Perturbation theory in r²SCAN+rVV10 by our DFT code, on a shifted 2×2×2 mesh, with the ions' part from the harmonic modes at Γ. One soft mode can dominate that part in a cell.", "known_error": "These weren't themselves checked against measurements. In 356 oxide cells both constants were a median 2% above those of a method in VASP, whose static constant erred by about 25% against measured oxides. That one was 1.6 to 1.8 times too high for five of nine films with much La or Zr, and only 0.4 to 0.6 of the four highest measured constants, those of Nb₂O₅, SrTa₂O₆, LaLuO₃ and a bismuth borate.", "electronic_dielectric_constant": 5.35, "static_dielectric_constant": 29.6, "mean_born_charges_e": {"La": 4.58, "O": -2.61, "Ti": 5.11, "Zr": 5.5}}, "run_times": ["r²SCAN+rVV10 relaxation, perturbation theory with a field and Allen–Feldman sums in our DFT code (103 atoms): 572 s on 16 vCPUs (AMD EPYC)."]}